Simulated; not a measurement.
{"material": "amorphous Sn₄₉In₃₅Ge₁₆ oxide", "nominal_atomic_percent": {"Ge": 5.66, "In": 12.39, "O": 64.6, "Sn": 17.35}, "how_its_cells_were_made": "The learned potential PET-MAD-S 1.6 cooled 6 melts of about 98 atoms (starting temperature 3500 to 4000 K) at 77 to 89 K/ps, with its pressure corrected to DFT's, to 45% of their starting temperature, and then to 300 K in a few ps. VASP, in r²SCAN+rVV10 without spin, then relaxed each glass's atoms and volume at 0 K. Springs kept the hot anions from pairing. So fast a quench leaves more disorder than a real glass has, and the composition may really crystallise or unmix.", "cell": "Number 5 of 6. One cell's values scatter about the glass's.", "atoms_in_the_cell": {"Ge": 6, "In": 12, "O": 64, "Sn": 17}, "structure": {"method": "A learned potential's quench, last relaxed in r²SCAN+rVV10 by our DFT code.", "cubic_cell_side_angstrom": 10.696, "positions_angstrom": {"Ge": [[7.1, 9.14, 6.27], [0.65, 4.51, 10.15], [6.59, 7.01, 3.5], [1.61, 6.19, 7.96], [6.07, 8.79, 0.21], [8.06, 1.11, 4.07]], "In": [[5.88, 0.73, 1.98], [10.55, 3.45, 2.83], [4.91, 1.73, 5.34], [8.83, 10.29, 9.63], [1.57, 9.0, 5.38], [9.43, 9.38, 2.89], [4.16, 8.82, 3.4], [8.62, 6.94, 0.76], [3.3, 6.53, 10.56], [10.05, 3.73, 7.19], [9.16, 6.49, 4.85], [5.32, 3.88, 7.91]], "O": [[8.18, 6.9, 9.31], [6.16, 8.13, 4.83], [9.21, 5.56, 6.71], [3.31, 6.56, 7.9], [7.24, 5.48, 4.1], [4.93, 6.86, 2.93], [2.03, 8.42, 10.0], [4.82, 5.14, 10.1], [2.77, 0.37, 8.93], [8.76, 2.78, 3.66], [1.51, 2.83, 10.28], [10.45, 7.69, 1.41], [0.96, 2.25, 7.42], [9.69, 0.33, 4.35], [3.3, 7.88, 5.02], [0.41, 4.93, 1.14], [5.6, 8.63, 7.15], [9.1, 1.96, 6.51], [6.42, 2.85, 6.47], [0.17, 6.14, 9.1], [0.5, 3.09, 4.98], [0.78, 7.52, 7.03], [4.91, 7.87, 9.73], [8.49, 8.02, 6.2], [7.77, 0.06, 2.67], [2.18, 9.52, 3.07], [6.66, 2.57, 0.97], [5.24, 0.7, 7.23], [2.21, 5.03, 9.42], [5.47, 4.33, 2.36], [9.63, 2.36, 0.98], [1.21, 2.05, 2.37], [7.98, 1.54, 9.24], [0.1, 0.43, 9.51], [7.15, 0.1, 5.42], [5.84, 5.9, 7.45], [8.21, 4.76, 1.17], [9.97, 5.35, 3.39], [0.34, 10.11, 6.71], [10.1, 8.77, 8.97], [4.38, 2.67, 9.45], [1.23, 4.88, 6.84], [3.2, 4.72, 1.37], [5.33, 9.37, 1.73], [5.68, 10.3, 9.94], [3.52, 3.05, 6.94], [10.49, 10.22, 1.35], [1.94, 5.25, 3.81], [0.07, 7.91, 4.1], [2.31, 0.2, 0.93], [3.48, 2.92, 4.14], [6.53, 7.0, 0.68], [6.46, 2.06, 3.79], [8.13, 7.66, 2.94], [4.15, 1.82, 1.68], [9.9, 3.81, 9.33], [4.48, 0.21, 3.83], [7.76, 10.03, 7.74], [7.07, 4.24, 9.17], [7.85, 9.14, 0.34], [2.9, 9.16, 7.36], [2.42, 7.28, 1.71], [1.97, 0.58, 4.92], [4.12, 5.24, 5.31]], "Sn": [[7.29, 3.81, 2.77], [0.24, 1.18, 5.78], [7.32, 1.27, 7.34], [2.73, 0.96, 3.0], [0.78, 6.42, 2.62], [1.23, 9.65, 8.5], [6.34, 6.2, 9.42], [2.57, 2.29, 8.62], [8.24, 3.19, 10.43], [4.49, 7.02, 6.38], [4.45, 9.94, 8.39], [4.63, 3.46, 0.62], [1.48, 9.06, 1.14], [2.32, 3.92, 5.49], [9.55, 7.21, 7.88], [3.88, 5.06, 3.25], [0.59, 1.28, 0.57]]}}, "density": {"method": "The volume that VASP's r²SCAN+rVV10 gave after the learned potential's quench.", "known_error": "It was 4% from the measured density (root mean square) in 45 oxide glasses and dense films.", "g_per_cm3": 6.59}, "thermal_conductivity": {"method": "Calculated by the harmonic theory of Allen and Feldman, in r²SCAN+rVV10 without spin, by our plane-wave PAW DFT code. That relaxed the cell's atoms again at its volume, to 0.003 eV/Å, and found its force constants by perturbation theory, at 500 eV and Γ. They were interpolated to 4×4×4 wavevectors, with the long-ranged forces of the Born charges. A mode's diffusivity sums its couplings to the others by the heat flux, and we gave that sum's delta function a Gaussian's standard deviation of 1.1 meV, which is four spacings of the lower half of the modes. The modes have Bose–Einstein statistics, and the structure is frozen at every temperature. Anharmonicity, the long free paths of sound waves, any electrons' heat and a film's interfaces are left out.", "known_error": "It usually reads low, and it failed its check on films. For about 55 bulk oxide glasses at room temperature, it gave a median 0.8 of the measured value, and 0.65 to 1.1 for eight in ten. About a quarter of those were measured as diffusivities, which we multiplied by our own heat capacities. For 19 oxide and nitride films the median was 0.8 too, but that range was 0.5 to 1.6, and it predicted the changes between one laboratory's films no better than assuming none. In–Zn and In–Ga–Zn oxides read 0.45 to 0.75, and no oxide of Hf or Zr could be checked. Other temperatures are nearly unchecked, and the cold values can be much lower still, as Si₃N₄'s was at 100 K.", "at_300_k_w_per_m_k": 0.811, "along_x_y_and_z_at_300_k_w_per_m_k": [0.817, 0.844, 0.774], "by_temperature_w_per_m_k": {"100 K": 0.435, "150 K": 0.581, "200 K": 0.685, "250 K": 0.759, "300 K": 0.811, "400 K": 0.876, "500 K": 0.912, "600 K": 0.933}}, "dielectric_response": {"method": "Perturbation theory in r²SCAN+rVV10 by our DFT code, on a shifted 2×2×2 mesh, with the ions' part from the harmonic modes at Γ. One soft mode can dominate that part in a cell.", "known_error": "These weren't themselves checked against measurements. In 356 oxide cells both constants were a median 2% above those of a method in VASP, whose static constant erred by about 25% against measured oxides. That one was 1.6 to 1.8 times too high for five of nine films with much La or Zr, and only 0.4 to 0.6 of the four highest measured constants, those of Nb₂O₅, SrTa₂O₆, LaLuO₃ and a bismuth borate.", "electronic_dielectric_constant": 4.27, "static_dielectric_constant": 15.5, "mean_born_charges_e": {"Ge": 3.68, "In": 3.44, "O": -2.09, "Sn": 4.13}}, "run_times": ["r²SCAN+rVV10 relaxation, perturbation theory with a field and Allen–Feldman sums in our DFT code (99 atoms): 608 s on 16 vCPUs (AMD EPYC)."]}